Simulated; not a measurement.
{"material": "A free film of polar orthorhombic (Pca2₁) Hf0.5Zr0.5O2 with (001) faces, 6 layers of cations thick, in a 1×2 cell, at its crystal's own lattice, with 2 × (OH⁻ added on the polarisation's positive face and H⁺ added on its negative one) in the cell, doped with 1 × (2 Sc for Hf and 1 O vacancy) in the cell", "series": ["A free film of polar orthorhombic (Pca2₁) Hf0.5Zr0.5O2 with (001) faces, 6 layers of cations thick, in a 1×2 cell, at its crystal's own lattice, with 2 × (OH⁻ added on the polarisation's positive face and H⁺ added on its negative one) in the cell, doped with 1 × (a dopant's neutral group) in the cell. What changes is the dopant.", "A free film of a compound in the phase polar orthorhombic (Pca2₁) with (001) faces, 6 layers of cations thick, in a 1×2 cell, at its crystal's own lattice, with 2 × (OH⁻ added on the polarisation's positive face and H⁺ added on its negative one) in the cell, doped with 1 × (2 Sc for the host's cation and 1 O vacancy) in the cell. What changes is the compound.", "A free film of Hf0.5Zr0.5O2, 6 layers of cations thick, with 4 in each, at its crystal's own lattice, doped with 1 × (2 Sc for Hf and 1 O vacancy) in the cell. What changes is the phase and its face."], "method": "Plane-wave PAW DFT in VASP 6.6.1, with static nuclei and a 600 eV cutoff, on a neutral periodic film of Zr12Hf10Sc2O49H4 with 14 Å of vacuum and a dipole correction. It was cut from the crystal's r²SCAN+rVV10 structure (indexed on a cell of 5.249, 5.038 and 5.061 Å at 90.0°, 90.0° and 90.0°), with a face of 5.038 × 10.498 Å at 90.0°. Hf and Zr fill alternate planes, which cross the film. Energies are on a 2×1 k-mesh that is shifted off Γ. Levels are on a 2×1 one with Γ, which can miss a band's edge, and so are HSE06's energies, as differences from r²SCAN+rVV10's. One-shot HSE06 is HSE06's energy and levels on r²SCAN+rVV10's orbitals, without self-consistency. There is no vibrational energy, substrate or electrode. The cell has 24 cation sites, 4 in each layer, so the dopants aren't dilute. At each depth the learned potential PET-MAD, with an electrostatic term of ours, searched their sites and surroundings, from the undoped film's r²SCAN+rVV10 structure. The dopants stay in the named layers of cations, or for an anion beside them, and anything that only balances their charge may lie about a layer further. The middle is only 2 layers under a face's, so it isn't the bulk. It is both central layers, which dopants may share, so the sign of the vacuum's step there can depend on which the search took. The faces' water and hydroxyls start as in the undoped film. Their protons may move, and their O may be replaced or taken, but they weren't otherwise searched again. A vacancy is the undoped film's site that ends empty, so one at an adsorbed water's or hydroxyl's place means that this has filled the vacancy in the lattice. A dopant may also take a Zr's place, and that Zr then takes a nearby Hf's in its layer. r²SCAN+rVV10 relaxed the lowest few, with every atom free and steps from PET-MAD, and the other functionals' values are single points on the lowest that keeps the phase, or failing that the lowest. For the solution energy the undoped film takes up 2 cations of bixbyite Sc2O3 and gives off 2 cations of monoclinic HfO2. By our own mark, a doped film keeps its phase if the bonds of the half of its cations that lie furthest from the dopants are, as vectors, within 0.16 Å of the undoped film's on average.", "known_errors": ["r²SCAN+rVV10's segregation energies, against 4 estimated from annealed surfaces (Y in ZrO2 and Al2O3, Ca in MgO and Mg in Al2O3): 143% off on average (our mark is 50%), and 3 are too large in size; 4 of 4 have the right sign. This missed our marks. Their trends across dopants, and the solution energies, are unchecked.", "The crystals' ionisation energies in HSE06, one-shot or self-consistent, against 9 from photoemission on oxides and GaN: 7% off on average (our mark is 10%), and 3 are too large in size; the changes between them are 71% off (mark 50%), and 24 of 27 go the right way. This missed our marks.", "A search with twice the effort, from another seed, found a lower form, by over 0.05 eV a cell, in 3 of 35 of the dopants' depths that keep their phase. The largest gain was 1.05 eV a cell, or 70% of their mean solution energy.", "With hydrogen on the faces, the levels depend on which of several nearly tied arrangements is lowest. In 33 of our first 94 watered films with several forms, those within 0.1 eV of each other differed by over 0.5 eV in the vacuum's step, and by up to 1.9 eV, or 30% of an ionisation energy.", "In PBEsol, Quantum ESPRESSO's energies for each area differ from VASP's by 1.1% on average, in 82 of our bare films.", "On average over the 306 of our bare Hf0.5Zr0.5O2 films that had both, one-shot HSE06 differs from self-consistent HSE06 by 0.2% in the energy for each area, +0.05 eV (+0.6%) in the ionisation energy and +0.13 eV (+2.4%) in the gap.", "A dopant's own empty level may be further off. One-shot gaps are wider than self-consistent ones by 10% in TiO2, 32% in CeO2, and within 5% of them in our other compounds that had both.", "A doped film often has several nearly tied forms, and which is lowest can change the vacuum's step by 1 eV, or as much as its whole size."], "doubts": ["Some of these results are doubtful; see the notes after them."], "thickness_at_the_crystal's_density_nm": 1.52, "the_polarisation's_positive_face": "bottom", "segregation_energy_eV_per_Sc": {"about": "The film's energy with the dopants there, over that with them in its middle.", "in the top layer": {"r²SCAN+rVV10": -0.483, "r²SCAN": -0.377, "PBEsol": -0.399, "LDA": -0.571, "one-shot HSE06": -0.335, "methods_agree_on_the_sign": "yes"}, "in the bottom layer": {"r²SCAN+rVV10": -0.138, "r²SCAN": -0.097, "PBEsol": -0.077, "LDA": -0.1, "one-shot HSE06": -0.07, "methods_agree_on_the_sign": "yes"}}, "about_the_edges": "Against the vacuum beside each face. The film's own edges are its last filled and first empty levels, wherever in the film they lie.", "the_undoped_film's_own_edges_eV": {"r²SCAN+rVV10": {"top": {"ionisation_energy": 5.89, "electron_affinity": 1.69}, "bottom": {"ionisation_energy": 6.86, "electron_affinity": 2.65}, "gap": 4.21}, "one-shot HSE06": {"top": {"ionisation_energy": 6.64, "electron_affinity": 1.31}, "bottom": {"ionisation_energy": 7.61, "electron_affinity": 2.27}, "gap": 5.33}}, "about_the_sites": "Coordinations are Hoppe's effective ones, with their weighted bond lengths, and charges are Bader's. A vacancy's place is the undoped film's O site that is left over when the others are paired with the doped film's anions. Those often move so that two or more sites share the vacancy, and another of them, a few Å away, could then as well have been given.", "with_the_dopants": {"in the top layer": {"search": "PET-MAD relaxed 1213 starts, of which 0 left the phase, and r²SCAN+rVV10 relaxed 3. Of PET-MAD's starts, 19 came from the forms that like dopants or hosts take. The others ended +0.21 and +0.21 eV from this one.", "r²SCAN+rVV10_change_in_the_bonds_far_from_them_A": 0.01, "that_change_in_each_layer_from_the_top_A": [0.4, 0.19, 0.06, 0.02, 0.01, 0.01], "solution_energy_eV_per_Sc": {"r²SCAN+rVV10": -0.291, "r²SCAN": -0.247, "PBEsol": -0.281, "LDA": -0.359, "one-shot HSE06": -0.235, "methods_agree_on_the_sign": "yes"}, "change_from_the_undoped_film_in_the_top's_vacuum_over_the_bottom's_eV": {"r²SCAN+rVV10": -0.07, "r²SCAN": -0.07, "PBEsol": -0.06, "LDA": -0.04}, "the_film's_own_edges_eV": {"r²SCAN+rVV10": {"top": {"ionisation_energy": 5.58, "electron_affinity": 1.68}, "bottom": {"ionisation_energy": 6.61, "electron_affinity": 2.71}, "gap": 3.9}, "one-shot HSE06": {"top": {"ionisation_energy": 6.35, "electron_affinity": 1.32}, "bottom": {"ionisation_energy": 7.38, "electron_affinity": 2.35}, "gap": 5.03}}, "r²SCAN+rVV10_sites": [{"what": "Sc", "depth_under_the_top_layer_A": 0.09, "coordination": 4.9, "bond_A": 2.058, "bader_charge_e": 2.08}, {"what": "Sc", "depth_under_the_top_layer_A": 0.08, "distances_to_those_before_A": [3.72], "coordination": 4.8, "bond_A": 2.062, "bader_charge_e": 2.08}, {"what": "O vacancy", "depth_under_the_top_layer_A": -1.41, "distances_to_those_before_A": [2.6, 2.27]}]}, "in the middle": {"search": "PET-MAD relaxed 1006 starts, of which 128 left the phase, and r²SCAN+rVV10 relaxed 6. Of PET-MAD's starts, 15 came from the forms that like dopants or hosts take. The others ended +0.00, +0.24 (out of the phase), +0.34, +0.35 and +0.35 eV from this one.", "r²SCAN+rVV10_change_in_the_bonds_far_from_them_A": 0.14, "that_change_in_each_layer_from_the_top_A": [0.48, 0.5, 0.31, 0.16, 0.04, 0.03], "solution_energy_eV_per_Sc": {"r²SCAN+rVV10": 0.192, "r²SCAN": 0.13, "PBEsol": 0.118, "LDA": 0.212, "one-shot HSE06": 0.1, "methods_agree_on_the_sign": "yes"}, "change_from_the_undoped_film_in_the_top's_vacuum_over_the_bottom's_eV": {"r²SCAN+rVV10": 1.25, "r²SCAN": 1.26, "PBEsol": 1.19, "LDA": 1.2}, "the_film's_own_edges_eV": {"r²SCAN+rVV10": {"top": {"ionisation_energy": 7.1, "electron_affinity": 2.95}, "bottom": {"ionisation_energy": 6.8, "electron_affinity": 2.65}, "gap": 4.16}, "one-shot HSE06": {"top": {"ionisation_energy": 7.86, "electron_affinity": 2.5}, "bottom": {"ionisation_energy": 7.56, "electron_affinity": 2.2}, "gap": 5.36}}, "r²SCAN+rVV10_sites": [{"what": "Sc", "depth_under_the_top_layer_A": 5.03, "coordination": 5.6, "bond_A": 2.13, "bader_charge_e": 2.11}, {"what": "Sc", "depth_under_the_top_layer_A": 5.02, "distances_to_those_before_A": [3.34], "coordination": 5.8, "bond_A": 2.134, "bader_charge_e": 2.11}, {"what": "O vacancy", "depth_under_the_top_layer_A": 3.35, "distances_to_those_before_A": [2.01, 3.23]}]}, "in the bottom layer": {"search": "PET-MAD relaxed 1394 starts, of which 0 left the phase, and r²SCAN+rVV10 relaxed 5. Of PET-MAD's starts, 18 came from the forms that like dopants or hosts take. The others ended +0.00, +0.01, +0.07 and +0.17 eV from this one.", "r²SCAN+rVV10_change_in_the_bonds_far_from_them_A": 0.01, "that_change_in_each_layer_from_the_top_A": [0.0, 0.01, 0.02, 0.06, 0.14, 0.47], "solution_energy_eV_per_Sc": {"r²SCAN+rVV10": 0.054, "r²SCAN": 0.033, "PBEsol": 0.042, "LDA": 0.112, "one-shot HSE06": 0.031, "methods_agree_on_the_sign": "yes"}, "change_from_the_undoped_film_in_the_top's_vacuum_over_the_bottom's_eV": {"r²SCAN+rVV10": -0.34, "r²SCAN": -0.34, "PBEsol": -0.29, "LDA": -0.28}, "the_film's_own_edges_eV": {"r²SCAN+rVV10": {"top": {"ionisation_energy": 5.64, "electron_affinity": 1.68}, "bottom": {"ionisation_energy": 6.95, "electron_affinity": 2.98}, "gap": 3.96}, "one-shot HSE06": {"top": {"ionisation_energy": 6.39, "electron_affinity": 1.32}, "bottom": {"ionisation_energy": 7.7, "electron_affinity": 2.62}, "gap": 5.08}}, "r²SCAN+rVV10_sites": [{"what": "Sc", "depth_under_the_top_layer_A": 12.31, "coordination": 4.9, "bond_A": 2.08, "bader_charge_e": 2.09}, {"what": "Sc", "depth_under_the_top_layer_A": 12.65, "distances_to_those_before_A": [3.63], "coordination": 4.7, "bond_A": 2.055, "bader_charge_e": 2.09}, {"what": "O vacancy", "depth_under_the_top_layer_A": 12.67, "distances_to_those_before_A": [3.28, 2.26]}]}}, "r²SCAN+rVV10_structure_with_the_dopants_in_the_top_layer": {"cell_A": [[5.038, 0.0, 0.0], [-0.003, 10.498, 0.0], [0.0, 0.0, 30.3]], "fractional_positions": {"H": "0.5546 0.6558 0.7695; 0.4120 0.1146 0.7677; 0.6822 0.4563 0.2437; 0.2960 0.1788 0.2305", "O": "0.4850 0.1610 0.7431; 0.4897 0.6158 0.7430; 0.5123 0.8885 0.7409; 0.0829 0.4316 0.6829; 0.9182 0.1771 0.6817; 0.9424 0.6862 0.6813; 0.0650 0.9302 0.6811; 0.5510 0.3681 0.6633; 0.4639 0.6228 0.6587; 0.4512 0.1121 0.6587; 0.5417 0.8686 0.6571; 0.0849 0.3104 0.5999; 0.9304 0.5602 0.5984; 0.9251 0.0620 0.5962; 0.0837 0.8128 0.5958; 0.5450 0.3813 0.5789; 0.4606 0.1286 0.5769; 0.4653 0.6292 0.5763; 0.5453 0.8810 0.5755; 0.0796 0.4363 0.5156; 0.9231 0.1849 0.5151; 0.9258 0.6829 0.5145; 0.0788 0.9344 0.5132; 0.5457 0.3674 0.4951; 0.4586 0.1152 0.4938; 0.4653 0.6161 0.4928; 0.5488 0.8680 0.4920; 0.0854 0.3110 0.4355; 0.0980 0.8071 0.4322; 0.9240 0.0592 0.4318; 0.9230 0.5588 0.4313; 0.5389 0.3815 0.4121; 0.4561 0.1255 0.4112; 0.4617 0.6283 0.4084; 0.5570 0.8793 0.4073; 0.8915 0.1993 0.3568; 0.0862 0.9352 0.3535; 0.9269 0.6869 0.3518; 0.0743 0.4415 0.3517; 0.4288 0.1245 0.3296; 0.5301 0.3684 0.3293; 0.5455 0.8748 0.3212; 0.4656 0.6181 0.3206; 0.8670 0.0557 0.2864; 0.0544 0.3050 0.2736; 0.1170 0.8209 0.2685; 0.9274 0.5704 0.2658; 0.5299 0.3981 0.2452; 0.4189 0.1183 0.2434", "Zr": "0.3035 0.7678 0.7002; 0.7044 0.0086 0.7001; 0.7356 0.2324 0.6201; 0.7445 0.7321 0.6167; 0.2698 0.2641 0.5359; 0.2755 0.7643 0.5337; 0.7334 0.2290 0.4522; 0.7466 0.7322 0.4512; 0.2552 0.2646 0.3723; 0.2949 0.7674 0.3672; 0.8022 0.7341 0.2919; 0.6996 0.2327 0.2862", "Sc": "0.7448 0.5244 0.6949; 0.2614 0.2563 0.6946", "Hf": "0.2721 0.4802 0.6213; 0.2639 0.9820 0.6167; 0.7307 0.5135 0.5359; 0.7342 0.0150 0.5346; 0.2665 0.4826 0.4538; 0.2719 0.9803 0.4512; 0.7165 0.5111 0.3695; 0.7322 0.0220 0.3664; 0.2308 0.9938 0.2898; 0.2329 0.4676 0.2886"}}, "notes_on_the_results": {"doubts": ["With the host's own atoms put back, the film with the dopants in the bottom layer relaxes in PET-MAD to 0.53 eV over the undoped film, so its values probably include a lasting rearrangement of the host or its protons.", "With the dopants in the middle, the bonds of a face's layer change by 0.48 Å, though the film passes our mark, so the values that count from it include that rearrangement."]}, "run_times": ["a crystal's r²SCAN+rVV10 relaxation in VASP, with steps from PET-MAD, 3 runs (12 to 40 atoms): 219 to 2,091 s each on 16 vCPUs (AMD EPYC).", "a search of the faces with the learned potential PET-MAD, 4 runs (36 to 78 atoms): 232 to 714 s each on 16 vCPUs (AMD EPYC).", "a film's r²SCAN+rVV10 relaxation in VASP, with steps from PET-MAD, 22 runs (77 to 78 atoms): 805 to 2,345 s each on 16 vCPUs (AMD EPYC, Intel Xeon).", "a search of the dopants' sites with the learned potential PET-MAD, 16 runs (77 atoms): 283 to 823 s each on 32 vCPUs (AMD EPYC, Intel Xeon).", "a search of the dopants' sites with the learned potential PET-MAD, 11 runs (77 atoms): 32 to 234 s each on 8 vCPUs (AMD EPYC, Intel Xeon).", "a film's single points in VASP, in r²SCAN+rVV10, r²SCAN, PBEsol and the LDA, with Bader's charges by critic2, 4 runs (77 to 78 atoms): 1,631 to 3,639 s each on 16 vCPUs (AMD EPYC, Intel Xeon).", "a film's r²SCAN+rVV10 single point in VASP, as a triplet, 4 runs (77 to 78 atoms): 3,329 to 4,139 s each on 16 vCPUs (AMD EPYC, Intel Xeon).", "a film's one-shot HSE06 single point in VASP, after one in r²SCAN+rVV10, 4 runs (77 to 78 atoms): 653 to 830 s each on 32 vCPUs (AMD EPYC).", "a crystal's single points in VASP, in r²SCAN+rVV10, r²SCAN, PBEsol and the LDA, with Bader's charges by critic2 (24 atoms): 470 s on 8 vCPUs (AMD EPYC).", "a crystal's one-shot HSE06 single point in VASP, after one in r²SCAN+rVV10, 2 runs (24 to 40 atoms): 182 to 729 s each on 16 vCPUs (AMD EPYC).", "a crystal's single points in VASP, in r²SCAN+rVV10, r²SCAN, PBEsol and the LDA, with Bader's charges by critic2, 2 runs (12 to 40 atoms): 176 to 1,396 s each on 16 vCPUs (AMD EPYC).", "a crystal's one-shot HSE06 single point in VASP, after one in r²SCAN+rVV10 (12 atoms): 135 s on 8 vCPUs (AMD EPYC)."]}